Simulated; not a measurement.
{"formula": "SrZrBi2", "space_group": "R-3m", "property": "plasma frequency and Fermi velocity", "method": {"name": "r²SCAN+rVV10", "program": "The DFT code and BoltzTraP2 26.3.1", "known_error": "In our tests on 28 metals, its plasma frequencies missed the measured ones by 13% in the median and were mostly too high, most of all in the magnets Fe and FeSn, at 1.7 and 2.6 times the measured."}, "notes": ["BoltzTraP2 interpolated the bands from 438 irreducible k-points. The sums over the Fermi surface are at 300 K, without spin–orbit coupling. The plasma frequency is Drude's, unscreened. All electrons are taken to have one mean free path λ, which isn't calculated. Correlations that make electrons heavier are left out."], "values": {"plasma_frequency_eV": 2.35, "rms_fermi_velocity_1e5_m_per_s": 5.72, "resistivity_times_mean_free_path_1e-16_ohm_m2": 52.6, "lowest_plasma_frequency_eV": 1.91, "highest_plasma_frequency_eV": 2.54, "resistivity_times_mean_free_path_along_best_axis_1e-16_ohm_m2": 45.3, "resistivity_times_mean_free_path_along_worst_axis_1e-16_ohm_m2": 77.5}, "structure": {"cell": {"a": 4.363, "c": 23.074}, "sites": [["Sr", "3a", 0, 0, 0], ["Zr", "3b", 0, 0, 0.5], ["Bi", "6c", 0, 0, 0.2391]], "relaxed_in": "r²SCAN+rVV10", "starting_structure": "a calculated one from the Alexandria database"}, "ground_state": {"method": "r²SCAN+rVV10", "program": "dft", "energy_above_hull_meV_per_atom": 0, "magnetic_order": "none"}, "notes_on_the_results": {"notes": ["The plasma frequency is 2.54 eV in the ab plane and 1.91 along c, with a root mean square of 2.35. On their own k-mesh, these sums have 0.21 states per eV and atom at the Fermi level.", "The resistivity times λ is 45.3 × 10⁻¹⁶ Ω m² in the ab plane and 77.5 along c, with a harmonic mean of 52.6.", "The remaining notes are on the crystal's structure and ground state.", "Spin–orbit coupling takes the ground state's density of states at the Fermi level from 0.21 to 0.26 per eV per atom."]}, "run_times": {"this_property": ["r²SCAN+rVV10 single point with band energies, 2 runs (4 atoms, 392 k-points): 10 s (bands at 66 k-points) and 14 s (bands at 169 k-points) on 4 vCPUs (AMD EPYC).", "r²SCAN+rVV10 single point with band energies, 3 runs (4 atoms, 392 k-points): from 7 s (bands at 320 k-points) to 9 s (bands at 438 k-points) on 16 vCPUs (AMD EPYC), summing to 23 s.", "BoltzTraP2, band interpolation and Boltzmann transport, 3 runs (4 atoms, 4 bands): from 4 s (169 irreducible k-points) to 5 s (438 irreducible k-points) on 4 vCPUs (AMD EPYC), summing to 14 s.", "Together these used 8.7 vCPU-minutes."]}}